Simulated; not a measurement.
{"formula": "Sc3Se4", "space_group": "Cmmm", "property": "surface energy and work function", "of": {"face": "(2 0 1)", "termination": "Sc3Se4, with Sc3Se4 at 2.73 Å beneath it as cut"}, "method": {"name": "r²SCAN on a slab", "program": "dft", "known_error": "In our r²SCAN tests, work functions were 0.2 eV too low on average and up to 0.7 (37 faces of 16 crystals), and five elements' mean surface energies within 21% of measurement; compounds' are untested."}, "notes": ["The surface stress is rough: in our test on one face of a metal, it went from 0.8 to 1.9 N/m with the mesh and the thickness.", "The cut breaks 10.3 Sc–Se (2.70 to 2.73 Å) bonds per nm², for the two new faces together.", "The slab is bare and stoichiometric. A learned potential (PET-OMat) chose its cut and starting positions, from which r²SCAN relaxed it. A reconstruction may have been missed, and no other thickness was tried."], "values": {"surface_energy_J_per_m2": 0.46, "work_function_eV": 3.82, "tensile_surface_stress_averaged_over_directions_N_per_m": 1.2, "outer_atoms_move_out_from_slab_middle_A": {"Se": {"least": 0.04, "greatest": 0.4}, "Sc": -0.18}}, "structure": {"cell": {"a": 7.744, "b": 10.703, "c": 3.845}, "sites": [["Sc", "2a", 0, 0, 0], ["Sc", "4f", 0.25, 0.25, 0.5], ["Se", "4h", 0.2457, 0, 0.5], ["Se", "4i", 0, 0.255, 0]], "relaxed_in": "r²SCAN", "starting_structure": "a calculated one, made by putting other elements into a structure from the Materials Project or the Crystallography Open Database and relaxing it with the learned potential PET-OMat", "slab": {"atoms": 28, "thickness_A": 10.9, "surface_cell": {"a": 7.64, "b": 7.64, "gamma": 88.9}}}, "ground_state": {"method": "r²SCAN", "program": "dft", "energy_above_hull_meV_per_atom": 0, "magnetic_order": "none"}, "run_times": {"this_property": ["The learned potential PET-OMat, first guess at the structure, which DFT may not use (7 atoms): 8 s on 4 vCPUs (Intel Xeon).", "The learned potential PET-OMat, screening and relaxations of candidate slabs, 3 runs (at most 112 atoms): from 43 s (1 face) to 2.3 min (13 faces) on 16 vCPUs, summing to 4.2 min.", "r²SCAN relaxation in a fixed cell (28 atoms, 25 k-points, cell with vacuum, 5 steps): 66 s on 4 vCPUs (AMD EPYC 9R45).", "r²SCAN single point, 3 runs: from 58 s (28 atoms, 64 k-points, cell with vacuum) to 1.7 min (7 atoms, 1,536 k-points) on 4 vCPUs, summing to 3.9 min.", "r²SCAN relaxation in a fixed cell, 3 runs (cell with vacuum): from 27 s (28 atoms, 25 k-points, 5 steps) to 69 s (42 atoms, 30 k-points, 4 steps) on 16 vCPUs (AMD EPYC), summing to 2.1 min.", "r²SCAN single point, 5 runs: from 17 s (7 atoms, 1,365 k-points) to 65 s (42 atoms, 60 k-points, cell with vacuum) on 16 vCPUs, summing to 3.1 min.", "Together these used 2.8 vCPU-hours.", "These runs were for 4 cuts of its faces together."]}}